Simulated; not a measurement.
{"formula": "TaVO5", "space_group": "P2_1/c", "property": "Seebeck coefficient against doping and temperature", "of": {"carriers": "electrons"}, "method": {"name": "Boltzmann equation at a constant relaxation time, on HSE06's bands without spin–orbit coupling, as our own script fitted them to its levels and r²SCAN's", "program": "The DFT code and BoltzTraP2 26.3.1", "known_error": "In our only tests with gaps over 1 eV in r²SCAN, on three oxides and TiCoSb, whose gaps reach 2.2 eV, it fell short of all 14 measured coefficients, typically by a third. Those tests were with spin–orbit coupling. Our checks add no k-points between the lines that a note describes, so a value can occasionally be off by several times what they show, above all where many bands cross near an edge, as in a supercell."}, "notes": ["Each mass is that of one parabolic band with as many electrons and the same conductivity or Seebeck coefficient.", "The values without an axis are for grains of all orientations side by side. In so low a symmetry the axes are the conductivity's principal ones, which are found anew at each doping and temperature.", "While one sign of carrier conducts, the coefficient depends on how the relaxation time changes with energy, and not on its length. The second set of values has scattering in proportion to the density of states, which in doped crystals missed measurements by more, nearly always falling short, and sometimes had the wrong sign.", "Doping only moves the Fermi level in the static crystal's bands, which is crude at 10²¹ per cm³. Phonon drag and polarons are left out, and whether the crystal can be so doped or so heated isn't calculated.", "The remaining notes are on the crystal's structure and ground state.", "In our tests on thirteen oxides of pentavalent V, the gap in r²SCAN was from 13% narrower than the measured one to 30% wider, and more often wider."], "caution": "Some of these results are doubtful; see the notes after them.", "values": {"net_doping_per_cm3": [1e+18, 1e+19, 1e+20, 1e+21], "seebeck_coefficient_microvolt_per_K": {"300 K": [-456, -262, -106, -18], "600 K": [-563, -367, -187, -52], "900 K": [-629, -431, -242, -88]}, "seebeck_coefficient_with_scattering_by_density_of_states_microvolt_per_K": {"300 K": [-404, -212, -54, 17], "600 K": [-490, -294, -112, 13], "900 K": [-548, -350, -160, -7]}, "seebeck_coefficient_by_axis_microvolt_per_K": {"best conducting": {"300 K": [-454, -261, -103, -9], "600 K": [-556, -360, -178, null], "900 K": [-616, -419, -229, -121]}, "second": {"300 K": [-457, -264, -107, -5], "600 K": [-562, -366, -185, null], "900 K": [-622, -425, -234, -70]}, "third": {"300 K": [-457, -263, -110, -43], "600 K": [-576, -380, -203, -32], "900 K": [-654, -457, -269, -71]}}, "conductivity_over_relaxation_time_1e18_per_ohm_m_s": {"300 K": [0.038, 0.37, 3.5, 24], "600 K": [0.034, 0.34, 3.2, 20], "900 K": [0.028, 0.28, 2.6, 17]}, "conductivity_over_relaxation_time_by_axis_1e18_per_ohm_m_s": {"best conducting": {"300 K": [0.046, 0.45, 4.2, 25], "600 K": [0.04, 0.4, 3.7, 20], "900 K": [0.031, 0.31, 2.9, 18]}, "second": {"300 K": [0.04, 0.4, 3.8, 24], "600 K": [0.036, 0.36, 3.4, 20], "900 K": [0.029, 0.29, 2.7, 17]}, "third": {"300 K": [0.027, 0.27, 2.6, 23], "600 K": [0.025, 0.25, 2.5, 19], "900 K": [0.023, 0.23, 2.2, 16]}}, "fermi_level_above_the_conduction_band_bottom_eV": {"300 K": [-0.07, -0.01, 0.1, 0.32], "600 K": [-0.2, -0.08, 0.06, 0.29], "900 K": [-0.37, -0.19, 0.0, 0.26]}, "conductivity_mass_in_electron_masses": {"300 K": [0.75, 0.76, 0.8, 1.2], "600 K": [0.83, 0.84, 0.88, 1.4], "900 K": [1.0, 1.0, 1.1, 1.7]}, "seebeck_mass_in_electron_masses": {"300 K": [0.75, 0.75, 0.83, 0.61], "600 K": [0.86, 0.87, 0.92, 0.87], "900 K": [0.95, 0.95, 0.98, 1.0]}, "highest_power_factor_over_relaxation_time_1e10_W_per_m_K2_s": {"300 K": 4.7, "600 K": 12, "900 K": 18}, "doping_at_that_power_factor_per_cm3": {"300 K": 3e+20, "600 K": 2e+20, "900 K": 3e+20}, "seebeck_coefficient_at_that_power_factor_microvolt_per_K": {"300 K": -67, "600 K": -134, "900 K": -161}, "with_a_coefficient_of_at_least_100_microvolt_per_K": {"highest_power_factor_over_relaxation_time_1e10_W_per_m_K2_s": {"300 K": 4.0}, "doping_at_that_power_factor_per_cm3": {"300 K": 1e+20}, "seebeck_coefficient_at_that_power_factor_microvolt_per_K": {"300 K": -101}}, "gap_of_these_bands_eV": 3.62}, "structure": {"cell": {"a": 13.778, "b": 5.53, "c": 13.901, "beta": 120.34}, "sites": [["Ta", "4e", 0.0587, 0.2472, 0.3578], ["Ta", "4e", 0.4413, 0.7486, 0.7991], ["V", "4e", 0.1544, 0.7406, 0.562], ["V", "4e", 0.3457, 0.2424, 0.9076], ["O", "4e", 0.0054, 0.5197, 0.2604], ["O", "4e", 0.0768, 0.7452, 0.1268], ["O", "4e", 0.1194, 0.5251, 0.9724], ["O", "4e", 0.128, 0.0237, 0.9925], ["O", "4e", 0.2045, 0.248, 0.3654], ["O", "4e", 0.2953, 0.7425, 0.1611], ["O", "4e", 0.3749, 0.522, 0.3669], ["O", "4e", 0.378, 0.0234, 0.3509], ["O", "4e", 0.423, 0.2371, 0.5499], ["O", "4e", 0.4971, 0.0192, 0.757]], "relaxed_in": "r²SCAN", "starting_structure": "a calculated one from the Materials Project"}, "ground_state": {"method": "r²SCAN", "program": "dft", "energy_above_hull_meV_per_atom": 0, "magnetic_order": "none"}, "notes_on_the_results": {"notes": ["The bands are r²SCAN's, corrected by a fit to HSE06's own levels at 34 k-points. Near the edges the fit misses a point that is left out of it by about 2 meV, on average.", "The bands have a gap of 3.62 eV, against a gap of 2.62 eV in r²SCAN.", "These bands leave out spin–orbit coupling, which in so large a cell could need more than the 108 GiB of memory that we gave a run. It would change the coefficient wherever it splits or moves a band's edge. In the DFT code's r²SCAN, the bands have a gap of 2.61 eV with it, and a gap of 2.62 eV without.", "The sums count the calculated bands' states within 1.2 eV of the band edges, with BoltzTraP2's limit on the Fermi function's argument (fd._FD_XMAX) set to 60. For the second set, our script finds the mean squared velocity at each energy in bins of 0.005 meV, on up to eight randomly shifted k-meshes.", "BoltzTraP2 interpolated the bands from 771 k-points that symmetry leaves distinct, and misses further points near the edges by about 1 meV. The crystal's lattice planes lie up to 12.0 Å apart, so each k-point near a band edge was put on a line of 16 across the zone, at right angles to those planes. As a check, the sums were repeated with lines of half as many, and with a Fourier series that is smoother from one line to the next, each time with other random shifts. That changes the given tables of Seebeck coefficients and conductivities by 3% or less, with a coefficient's size taken as at least 86 μV/K and at most 500. Any that it changes by over 5%, or doesn't give, is null, as is an axis's coefficient wherever its conductivity is. So is any mass or power factor that rests on one, or itself changes by over 10%, or whose best doping isn't settled.", "The highest power factor is sought among the dopings of 10¹⁷ to 10²¹ per cm³ that give the coefficient the carriers' own sign, and leave the Fermi level within 0.5 eV of the gap. At 300 K its coefficient is under 100 μV/K in size, so the carriers' own conduction of heat would leave a poor thermoelectric."]}, "run_times": {"this_property": ["r²SCAN single point with band energies, 4 runs (56 atoms, 12 k-points): from 17 s (bands at 4 k-points) to 47 s (bands at 62 k-points) on 16 vCPUs (AMD EPYC), summing to 2.2 min.", "Gaussian-process model of a hybrid's correction to the bands, 3 runs: 1 to 2 s each on 4 vCPUs (AMD EPYC), summing to 5 s.", "HSE06 single point with band energies, 5 runs (56 atoms, 9 k-points, bands at 6 k-points, light settings): 35 to 39 s each on 32 vCPUs (AMD EPYC), summing to 3.1 min.", "r²SCAN single point with band energies, 11 runs (56 atoms, 12 k-points): from 81 s (bands at 62 k-points) to 5.4 min (bands at 63 k-points) on 16 vCPUs (Intel Xeon), summing to 26 min.", "BoltzTraP2, band interpolation and Boltzmann transport, 3 runs (56 atoms, 41 bands): from 33 s (391 irreducible k-points) to 36 s (771 irreducible k-points) on 4 vCPUs (AMD EPYC), summing to 1.7 min.", "Together these used 9.3 vCPU-hours."]}}